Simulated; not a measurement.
{"formula": "MnGa2Se2S2", "space_group": "P1", "property": "surface energy and band edges", "of": {"face": "(1 0 0)", "terminations": ["Se, with Ga at 0.71 Å beneath it as cut", "Mn, with Se at 0.65 Å beneath it as cut"]}, "method": {"name": "r²SCAN on a slab", "program": "dft"}, "notes": ["The cut breaks 3.0 Ga–Se (2.41 Å), 3.0 Mn–S (2.42 Å) and 3.0 Mn–Se (2.54 Å) bonds per nm², for the two new faces together.", "The slab's two sides differ, so its energy and stress are their means, and any pair of numbers is in the order of the terminations.", "The slab is bare and stoichiometric. A learned potential (PET-OMat) chose its cut.", "The remaining notes are on the crystal's structure and ground state.", "r²SCAN can choose the wrong magnetic order, or give one to a crystal that really has none."], "caution": "Some of these results are doubtful; see the notes after them.", "structure": {"cell": {"a": 5.564, "b": 5.599, "c": 6.543, "alpha": 114.47, "beta": 114.74, "gamma": 90.1}, "sites": [["Mn", "1a", 0, 0, 0], ["Ga", "1a", 0.259, 0.7622, 0.4985], ["Ga", "1a", 0.4981, 0.5199, 0.9971], ["Se", "1a", 0.1149, 0.1455, 0.726], ["Se", "1a", 0.8683, 0.4003, 0.2699], ["S", "1a", 0.387, 0.8766, 0.2546], ["S", "1a", 0.6096, 0.6309, 0.7425]], "relaxed_in": "r²SCAN", "starting_structure": "a calculated one from the Open Quantum Materials Database", "slab": {"atoms": 70, "thickness_A": 24.7, "surface_cell": {"a": 6.54, "b": 10.37, "gamma": 100.6}}}, "values": {"mean_surface_energy_J_per_m2": null, "ionisation_energy_eV": null, "electron_affinity_eV": null}, "ground_state": {"method": "r²SCAN", "program": "dft", "energy_above_hull_meV_per_atom": 5, "magnetic_order": "antiferromagnetic"}, "notes_on_the_results": {"notes": ["As cut, the slab has an electric field inside, from a polar cut or from charge that passes between its sides, and it wasn't relaxed. Another termination of this face needn't have one. Such a field tilts a slab's levels, and makes its energy depend on its thickness. So its figures are unreliable, and none is given as a value.", "The remaining notes are on the crystal's structure and ground state.", "Without a U, the gap in r²SCAN of a compound with moments on an open d shell can be several times too narrow."], "on_the_method": {"known_error": "None applies, since it gives no value."}}, "run_times": {"this_property": ["The learned potential PET-OMat, first guess at the structure, which DFT may not use (14 atoms): 7 s on 4 vCPUs (Intel Xeon).", "The learned potential PET-OMat, screening and relaxations of candidate slabs, 6 runs (at most 96 atoms): from 46 s (1 face) to 5.8 min (14 faces) on 16 vCPUs (AMD EPYC), summing to 15 min.", "r²SCAN single point, 32 runs (spin-polarised): from 12 s (14 atoms, 40 k-points) to 15 min (70 atoms, 54 k-points, cell with vacuum) on 16 vCPUs (Intel Xeon), summing to 2.4 h.", "r²SCAN single point with band energies (14 atoms, 24 k-points, bands at 1 k-point, spin-polarised): 30 s on 4 vCPUs (Intel Xeon).", "HSE06 single point with band energies (14 atoms, 24 k-points, bands at 5 k-points, spin-polarised): 74 s on 16 vCPUs (Intel Xeon).", "Together these used 43 vCPU-hours.", "These runs were for 10 cuts of its faces together."]}}